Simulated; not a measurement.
{"formula": "CsKHg2Sb2", "space_group": "P-3m1", "property": "plasma frequency and Fermi velocity", "method": {"name": "r²SCAN+rVV10", "program": "The DFT code and BoltzTraP2 26.3.1", "known_error": "In our tests on 28 metals, its plasma frequencies missed the measured ones by 13% in the median and were mostly too high, most of all in the magnets Fe and FeSn, at 1.7 and 2.6 times the measured."}, "notes": ["The remaining notes are on the crystal's structure and ground state.", "The ground state's two gaps alone don't show whether spin–orbit coupling has inverted the bands."], "caution": "Some of these results are doubtful; see the notes after them.", "values": {"plasma_frequency_eV": null, "rms_fermi_velocity_1e5_m_per_s": null, "resistivity_times_mean_free_path_1e-16_ohm_m2": null}, "structure": {"cell": {"a": 4.838, "c": 10.718}, "sites": [["Cs", "1a", 0, 0, 0], ["K", "1b", 0, 0, 0.5], ["Hg", "2d", "1/3", "2/3", 0.2797], ["Sb", "2d", "1/3", "2/3", 0.734]], "relaxed_in": "r²SCAN+rVV10", "starting_structure": "a calculated one from the Open Quantum Materials Database"}, "ground_state": {"method": "r²SCAN+rVV10", "program": "dft", "energy_above_hull_meV_per_atom": 0, "magnetic_order": "none"}, "notes_on_the_results": {"notes": ["The sums over the Fermi surface are at 300 K, without spin–orbit coupling. The plasma frequency is Drude's, unscreened. All electrons are taken to have one mean free path λ, which isn't calculated. Correlations that make electrons heavier are left out. The figures below failed a check, so they are only a guide, and aren't given as values.", "The plasma frequency is 0.85 eV in the ab plane and 0.11 along c, with a root mean square of 0.70. The root-mean-square velocity is 4.28 × 10⁵ m/s. On their own k-mesh, these sums have 0.037 states per eV and atom at the Fermi level.", "The resistivity times λ is 361 × 10⁻¹⁶ Ω m² in the ab plane and 7200 along c, with a harmonic mean of 528. A product of over 999 isn't given as a value, since it is only rough, and the k-mesh's noise can make it far too low.", "A plasma frequency under 0.2 eV may be mostly the k-mesh's noise.", "These figures fail our check of the slopes at some points, where the interpolated ones are about 8% too shallow.", "The remaining notes are on the crystal's structure and ground state.", "The ground state's bands, in r²SCAN+rVV10, touch or overlap only slightly, and that functional can close a real gap."]}, "run_times": {"this_property": ["r²SCAN+rVV10 single point with band energies (6 atoms, 243 k-points, bands at 54 k-points): 19 s on 4 vCPUs (Intel Xeon).", "r²SCAN+rVV10 single point with band energies, 17 runs (6 atoms, 243 k-points): from 6 s (bands at 303 k-points) to 58 s (bands at 2,719 k-points) on 16 vCPUs, summing to 8.2 min.", "BoltzTraP2, band interpolation and Boltzmann transport, 5 runs (6 atoms, 4 bands): from 3 s (54 irreducible k-points) to 26 s (2,176 irreducible k-points) on 4 vCPUs (Intel Xeon), summing to 40 s.", "BoltzTraP2, band interpolation and Boltzmann transport, 2 runs (6 atoms, 4 bands): 1.8 min (5,439 irreducible k-points) and 19 min (15,343 irreducible k-points) on 32 vCPUs (AMD EPYC).", "Together these used 13 vCPU-hours."]}}